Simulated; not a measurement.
{"formula": "ScAl7N8", "space_group": "Cm", "property": "a dopant's or impurity's charge states, levels and formation energy", "of": {"defect": "In on Sc's site"}, "series": ["Guests on Sc's site in ScAl7N8 (Cm)", "In on Sc's site in different crystals"], "results": {"r²SCAN": {"method": {"name": "r²SCAN supercell at one k-point, searched from several starting structures in PBEsol, corrected for its size, and set against HSE06's band edges, with the energies of the states that are stable or nearly so from a larger supercell of 128 atoms", "program": "VASP 6.6.1 for the supercells and the alignment of the band edges, and our DFT code for the host's permittivities, gap in HSE06 and competing phases, with our own scripts for the search, the relaxations and the size correction", "known_error": "As it's run here, against 16 measured levels of s and p elements on a site (12 in Si or Ge), this method was 0.09 eV off on average, or 7% of the gap (34% at worst), where guessing mid-gap is 31% off. That passed our mark. It gave no value for 2 more. The tests of the method as it's run here weren't blind: the calculation, and our rules for which values count, were refined after results on those cases had been seen, though nothing was fitted to them. Formation energies were checked only for 8 interstitial 3d metals in Si, and were 0.43 eV (16%) from measured ones on average, and mostly too low.", "formation_energies": "They are VASP's, all raised by 0.05 eV, which is our DFT code's difference from it on single points at a charge of 0, each with its own elements. That is because VASP's PAW files here are lighter."}, "values": {"host_band_gap_in_HSE06_eV": 5.35, "stable_charges": [0], "transition_levels": [], "formation_energy_with_fermi_level_at_valence_band_top_eV": {"0": 0.23, "-1": 6.14, "-2": 11.62}, "formation_energy_with_fermi_level_in_mid_gap_eV": 0.23, "growth_for_these_energies": {"favours_the_defect": "most", "chemical_potentials_from_elements_at_0_K_eV": {"In": 0.0, "Sc": -3.33}, "in_equilibrium_with": ["the phases into which the crystal would decompose, in its place", "elemental In", "N₂ gas at 1000 K and 1 bar", "solid ScN from the Materials Project"]}}, "bader_charges": {"method": "Bader's partition of r²SCAN's density in our DFT code, on VASP's structures and spins, in units of e. They are usually much smaller than formal charges.", "by_the_cell's_charge": {"0": {"guest": 1.55, "atom_that_it_replaces": 1.87, "nearest_neighbours": [{"element": "N", "count": 4, "mean_charge": -2.27, "in_the_perfect_crystal": -2.34}]}}}, "second_code": {"method": "Our DFT code repeated the stable states in r²SCAN as single points on VASP's structures and spins, with its own PAW files and its own energies of the elements. It then searched each for a lower electronic state, with the spin free and the atoms held. The structures, the band edges, any change in a larger supercell and any hydrogen-like estimate are taken from the first calculation, so those aren't checked. For a localised carrier only the closed shell at its structure was repeated, since its energy is taken from that.", "formation_energy_from_the_elements_in_mid_gap": {"VASP_eV": 3.52, "dft_eV": 3.56, "difference_as_percent": 1.3}, "search_by_charge": {"0": "It found no state more than 0.05 eV lower."}}}, "HSE06": {"method": {"name": "HSE06 supercell at one k-point, with the atoms relaxed from where r²SCAN left them after a search in PBEsol, and corrected for its size, with r²SCAN's changes of energy in a larger supercell of 128 atoms", "program": "Our DFT code, after the semilocal runs in VASP 6.6.1, with our own scripts for the search, the relaxations and the size correction", "known_error": "As it's run here, against 18 measured levels of s and p elements on a site (13 in Si or Ge), this method was 0.08 eV off on average, or 9% of the gap (36% at worst), and mostly too high, where guessing mid-gap is 32% off. That passed our mark. The tests of the method as it's run here weren't blind: the calculation, and our rules for which values count, were refined after results on those cases had been seen, though nothing was fitted to them."}, "values": {"stable_charges": null, "transition_levels": null}}, "DD-RSH-CAM": {"method": {"name": "DD-RSH-CAM supercell at one k-point, with the atoms relaxed from where r²SCAN left them after a search in PBEsol, and corrected for its size, with r²SCAN's changes of energy in a larger supercell of 128 atoms", "program": "Our DFT code, after the semilocal runs in VASP 6.6.1, with our own scripts for the search, the relaxations and the size correction", "known_error": "As it's run here, against 16 measured levels of s and p elements on a site (13 in Si or Ge), this method was 0.10 eV off on average, or 10% of the gap (42% at worst), and mostly too high, where guessing mid-gap is 31% off. That passed our mark. It gave no value for 2 more. The tests of the method as it's run here weren't blind: the calculation, and our rules for which values count, were refined after results on those cases had been seen, though nothing was fitted to them."}, "values": {"host_band_gap_eV": 6.0, "stable_charges": null, "transition_levels": [{"charges": "+1/0", "above_valence_band_eV": null, "below_conduction_band_eV": null}]}}}, "formation_energy_from_the_elements_in_mid_gap": {"about": "The guest comes from its element at 0 K, and any atom that it replaces returns to its own, so no compound limits their chemical potentials. The Fermi level is in the middle of HSE06's gap, and each method has its own lowest charge there. The elements have r²SCAN's structures and magnetic orders in each method, but for weak moments and moves worth under 0.05 eV, and any change that r²SCAN found in a larger supercell is added in each. Unless it's noted otherwise, the r²SCAN and rev-vdW-DF2 values are VASP's, shifted by our DFT code's difference from it on single points in r²SCAN. The HSE06 value comes from the same code and supercells as its levels, with no dispersion forces. The rev-vdW-DF2 value comes from single points in VASP on r²SCAN's structures and spins, at each charge within 0.5 eV of the lowest in r²SCAN. HSE06's and rev-vdW-DF2's formation energies haven't been checked against measurements.", "r²SCAN": {"program": "VASP, shifted towards our DFT code", "charge": 0, "energy_eV": 3.56}, "HSE06": {"no_value": "It isn't settled in this method."}, "rev-vdW-DF2": {"program": "VASP, shifted towards our DFT code", "charge": 0, "energy_eV": 3.65}, "agreement": {"on_the_sign": "they agree", "spread_eV": 0.09, "spread_as_percent_of_the_mean_size": 2}}, "explaining_quantities": {"about": "These are for the first supercell, and the charges that came out stable, except those whose energy is only an estimate. Each functional relaxes from the last one's structure, and stops once it's predicted to gain under 8 meV more (16 in r²SCAN, after its first step), so distances may be a few hundredths of an Å off its own minimum, or still the last one's. One k-point can split bonds that should be equal, by as much as 6% for a soft centre in a narrow gap, and so a splitting of that size doesn't show a real distortion. A guest's move off its site may be false too. Orbitals are Kohn–Sham ones at the supercell's one k-point, which misses the band edges, and count from that functional's own valence-band top with no correction for the cell's charge, so they aren't transition levels. The nearest atoms needn't all be bonded.", "host_band_edges_on_r²SCAN's_structure_with_the_mean_potentials_aligned": {"r²SCAN": {"valence_band_top_eV": 0.0, "conduction_band_bottom_eV": 4.67}, "HSE06": {"valence_band_top_eV": -0.62, "conduction_band_bottom_eV": 4.72}}, "host_static_permittivity_in_r²SCAN_principal_values": [8.4, 8.5, 10.1], "r²SCAN": {"moments_and_shares": "within VASP's atomic spheres", "nearest_atoms_of_the_replaced_atom_Å": {"N": [2.03, 2.03, 2.04, 2.07]}, "by_charge": {"+1": {"is_settled": false, "nearest_atoms_Å": {"N": [2.06, 2.06, 2.06, 2.2]}, "guest_off_its_site_Å": 0.04, "largest_move_of_a_host_atom_Å": 0.09}, "0": {"nearest_atoms_Å": {"N": [2.08, 2.08, 2.08, 2.11]}, "guest_off_its_site_Å": 0.05, "largest_move_of_a_host_atom_Å": 0.09, "the_cell's_moment_μB": 0, "highest_filled_orbital": {"eV": 0.05, "percent_on_the_guest": 4}, "lowest_empty_orbital": {"eV": 5.2, "percent_on_the_guest": 7}}}}, "HSE06": {"moments_and_shares": "Hirshfeld's and Voronoi's, in our DFT code", "nearest_atoms_of_the_replaced_atom_Å": {"N": [2.02, 2.02, 2.03, 2.07]}, "by_charge": {"0": {"is_settled": false, "no_atom_moved_in_this_functional": true, "nearest_atoms_Å": {"N": [2.07, 2.07, 2.08, 2.11]}, "guest_off_its_site_Å": 0.05, "largest_move_of_a_host_atom_Å": 0.09, "the_cell's_moment_μB": 0, "highest_filled_orbital": {"eV": 0.03, "percent_on_the_guest": 2}, "lowest_empty_orbital": {"eV": 6.02, "percent_on_the_guest": 6}}}}, "DD-RSH-CAM": {"moments_and_shares": "Hirshfeld's and Voronoi's, in our DFT code", "nearest_atoms_of_the_replaced_atom_Å": {"N": [2.02, 2.02, 2.03, 2.07]}, "by_charge": {"+1": {"is_settled": false, "nearest_atoms_Å": {"N": [2.04, 2.04, 2.05, 2.28]}, "guest_off_its_site_Å": 0.07, "largest_move_of_a_host_atom_Å": 0.14, "the_cell's_moment_μB": 1, "moment_on_the_guest_μB": 0.05, "highest_filled_orbital": {"eV": -0.12, "percent_on_the_guest": 0}, "lowest_empty_orbital": {"eV": 1.96, "percent_on_the_guest": 8}}, "0": {"is_settled": false, "nearest_atoms_Å": {"N": [2.08, 2.08, 2.08, 2.11]}, "guest_off_its_site_Å": 0.04, "largest_move_of_a_host_atom_Å": 0.08, "the_cell's_moment_μB": 0, "highest_filled_orbital": {"eV": 0.0, "percent_on_the_guest": 2}, "lowest_empty_orbital": {"eV": 6.82, "percent_on_the_guest": 6}}}}}, "structure": {"host": {"relaxed_in": "r²SCAN", "relaxed_by": "our DFT code", "cell": {"a": 10.037, "b": 6.322, "c": 7.426, "beta": 132.42}, "sites": [["Sc", "2a", 0, 0, 0], ["Al", "2a", 0.0914, 0, 0.6677], ["Al", "2a", 0.5068, 0, 0.0055], ["Al", "2a", 0.5827, 0, 0.6645], ["Al", "4b", 0.2545, 0.253, 0.5017], ["Al", "4b", 0.3413, 0.2476, 0.1728], ["N", "2a", 0.2063, 0, 1.0004], ["N", "2a", 0.2828, 0, 0.6684], ["N", "2a", 0.7005, 0, 0.0034], ["N", "2a", 0.7621, 0, 0.6476], ["N", "4b", 0.0329, 0.2643, 0.1804], ["N", "4b", 0.4455, 0.2523, 0.5034]], "starting_structure": "an ordered model of a disordered alloy, made by putting other elements into a structure from the Materials Project or the Crystallography Open Database and relaxing it with the learned potential PET-OMat"}, "defect_in_r²SCAN": {"supercell_vectors_Å": [[-5.012, 6.322, 5.48], [5.012, 6.322, -5.48], [-5.026, 6.322, -5.484]], "the_16_nearest_atoms_from_the_guest_by_charge_Å": {"+1, not settled": [["N", -0.59, 0.0, -1.97], ["N", -0.53, 1.71, 1.03], ["N", -0.52, -1.71, 1.03], ["N", 2.2, 0.0, 0.03], ["N", -2.98, 0.0, 0.03], ["Al", -2.44, -1.6, 0.97], ["Al", -2.44, 1.6, 0.97], ["Al", -2.5, 0.0, -1.84], ["Al", 0.07, 1.57, -2.73], ["Al", 0.07, -1.58, -2.73], ["Al", 0.08, 3.18, 0.04], ["Al", 0.08, -3.19, 0.04], ["Al", 2.58, 1.62, 1.0], ["Al", 2.59, -1.62, 1.0], ["Al", 2.62, 0.0, -1.86], ["Al", 0.08, 1.6, 2.79]], "0": [["N", -0.64, 1.7, 1.01], ["N", -0.64, -1.7, 1.01], ["N", -0.69, 0.0, -1.96], ["N", 2.11, 0.0, 0.01], ["N", -3.09, 0.0, 0.03], ["Al", -2.52, -1.59, 0.95], ["Al", -2.52, 1.59, 0.95], ["Al", 2.53, 1.57, 0.96], ["Al", 2.53, -1.57, 0.96], ["Al", 2.55, 0.0, -1.83], ["Al", -0.02, -1.57, -2.73], ["Al", -0.02, 1.57, -2.73], ["Al", -2.57, 0.0, -1.83], ["Al", -0.01, -3.17, 0.04], ["Al", -0.01, 3.17, 0.04], ["Al", -0.01, 1.6, 2.76]]}}}, "notes": {"on all the methods": ["Charges from +2 to −2 were calculated, in a supercell of 64 atoms whose images lie 9.8 Å apart. There, at one mean-value k-point, away from Γ, VASP relaxed 34 defect structures with PBEsol, and then, with r²SCAN, the best at each charge that the defect held. A relaxation stops, often at its first step in the second functional, once it is predicted to gain under 4 meV more in the first or 8 meV in the second (16 after its first step), and that gain is counted. One that runs out of steps may have up to 50 meV left. The size correction (after Kumagai and Oba) uses a static permittivity of 8.4 to 10.1 by axis. Of the structures in PBEsol, 4 began from random distortions, at a charge of 0. Where PBEsol left other forms near the best there, the lowest few were relaxed in r²SCAN too. Last, four in PBEsol began from the best structure of a nearby charge. That stage found no clearly lower state that is counted.", "An electron that might trap itself beside it wasn't sought.", "Every value leaves out spin–orbit coupling, which in r²SCAN hardly changes the host's gap.", "The host was relaxed with its symmetry kept. On a coarser k-mesh that both codes took, VASP's gap with the supercell's PAW files differs from our DFT code's in HSE06 by −0.011 eV (−0.2%), and in DD-RSH-CAM by −0.051 eV (−0.8%). The conduction-band bottom is set by our DFT code's gap, so depths below it from VASP's cells would change by as much against VASP's own.", "DD-RSH-CAM's share of exact exchange comes from the electronic permittivity in r²SCAN, and wasn't made self-consistent. Fitted to the screening in the random-phase approximation on r²SCAN's bands, its inverse range is 1.42 Å⁻¹.", "The search can still miss a lower structure. In 91 settled defects of a random sample, twelve further random starting structures at each charge that they held lowered the least energy at some Fermi level by over 0.1 eV in 11, in r²SCAN's first supercell. The median of those falls was 0.4 eV (17% of the gap), and the largest 1.9 eV. Counting unstable charges too, 27 of 424 states fell by over 0.1 eV. This record's values include no such further random structures.", "To scale any error here, 0.1 eV is 1.9% of this crystal's gap in HSE06. The tests and other runs of ours that the methods' notes cite mostly used earlier builds of the programs."], "on r²SCAN": ["Aligned by the mean electrostatic potential, HSE06's valence-band top lies 0.62 eV below r²SCAN's, and its conduction-band bottom 0.05 eV above r²SCAN's, whose gap is 4.67 eV with the supercell's settings. Unless it is said below, a deep level stays put while those edges move, so its depth changes by that edge's shift.", "With r²SCAN, VASP also relaxed the states that are stable or nearly so in a larger supercell, of 128 atoms whose images lie 11.9 Å apart, and corrected them likewise. That changed their energies by −0.03 eV at +1 with the hole trapped and −0.02 eV at 0. The results include those changes, while the structures are the first cell's. Any other charge takes the change of the nearest one that was repeated without a trapped carrier. Counting from the valence-band top, the first cell alone gave (+1/0) at 0.35 eV. Not all of that is settled.", "At a charge of 0, it has 4 N at 2.08 to 2.11 Å, where Sc had 4 N at 2.02 to 2.07 Å. At a charge of +1 the defect has the localised hole. 35% of its orbital is on one N, with 11% on one In and 14% in all on two more N nearby. The first N's 3 bonds to Al, of 1.89 Å, lengthen by 0.04 Å, and its bond to In, of 2.11 Å, lengthens by 0.09 Å.", "At a charge of −2 it or the atoms near it can rearrange, but the best such structure that was found misses being stable by 0.69 eV where it comes nearest: it has 3 N at 2.18 Å, where Sc had 4 N at 2.02 to 2.07 Å (of which 1 N is now 2.71 Å away), and one N atom has moved 0.8 Å away from the defect's site.", "These energies put the crystal 84 meV per atom above its competing phases of other formulas, so it is taken as level with them, which narrows the chemical potentials' range or fixes them.", "The following capture's numbers are only for information, and aren't settled, since the energy of one of its two charges isn't. At a charge of +1 the defect can capture an electron from the conduction-band bottom, which frees 4.99 eV. The atoms then move, by 1.1 amu^½ Å in mass-weighted distance, and give 0.44 eV to phonons, so the emission peaks at 4.55 eV. That relaxation includes its change of −0.07 eV from the first supercell to the larger one in r²SCAN. Of the first supercell's 0.51 eV, 0.22 eV is the correction for the cell's size, mostly for the ions' polarisation beyond it. The motion and its forces are only those within the cell. By the forces that set off that motion, the phonons' mean energy is 73 meV, and so the Huang–Rhys factor is 6.0. That makes the band 0.42 eV wide at half its height in the cold, and 0.45 eV at 300 K. The two states' parabolas cross 11.8 eV up, which is the classical barrier to capture without light. Any error in HSE06's gap passes into these energies.", "A hole traps itself beside it by 0.36 eV, and in the perfect crystal by 0.40 eV, so the defect hardly binds it, and the energy and levels at a charge of +1 aren't counted.", "These numbers aren't settled, and are only for information. With the Fermi level at the valence-band top, the formation energy came out at 2.13 eV at a charge of +2 and −0.13 eV at +1. A localised carrier's energy is from an orbital of the distorted cell without it, and moves with its band edge from r²SCAN to HSE06. Counted from the valence-band top, the runs put the level (+1/0) at 0.36 eV.", "N₂ is taken as no richer than at 1000 K and 1 bar, and all else is at 0 K. No growth is in equilibrium with so unstable a crystal. ", "In GaN, two holes that spread as far over their neighbours as this one still came out about 0.2 eV too deep, or 6% of its gap, in the larger supercell. HSE06 often makes so wide a gap too narrow, by a few tenths of an eV or, in the widest, by over 2 eV, so levels may lie further from one edge or both than is given, and one just inside the true gap may be missed. The edges' error also passes into the formation energies of charged states, and of those with a shallow or localised carrier.", "The chemical potentials rest on energies at 0 K in r²SCAN, by our DFT code, of the elements, the host and any competing phases, each relaxed within its symmetry and searched for lower magnetic states in small cells. Those phases were picked from lists of known and predicted crystals by earlier calculations and learned potentials' estimates, so one may have been missed. Unmeasured cells that seem to be only the host with a little of the guest weren't counted.", "Only the nearest neighbours are listed, so longer bonds may be left out."], "on HSE06": ["Our DFT code then relaxed the perfect cell and five of the defect's structures in HSE06, on the same lattice. The perfect cell's atoms moved by up to 0.01 Å, which gained 0.01 eV, and the defect's structures were given the same moves beforehand. The valence-band top and the gap of 5.35 eV are HSE06's by our DFT code for the crystal's own cell, whose atoms were relaxed likewise, but on a k-mesh and with its symmetry kept. That hardly changed the gap.", "At each structure's end our DFT code searched for a lower electronic state, with the net spin free. The atoms were held in that search, so it can miss a state that is lower only once they have moved. For the states that count it found none more than 0.03 eV lower.", "With r²SCAN, VASP also relaxed the states that are stable or nearly so in a larger supercell, of 128 atoms whose images lie 11.9 Å apart, and corrected them likewise. That changed their energies by −0.03 eV at +1 and −0.02 eV at 0. HSE06 wasn't run in that cell, and its energies at those charges are given the same changes. Any other charge takes the change of the nearest one that was repeated without a trapped carrier. Where its own hole is spread and not trapped, that state takes the change of the one without it.", "Its levels in HSE06 aren't settled, since the study in r²SCAN, with self-interaction taken out, traps a hole on it, and the hybrid binds it less than that study does, and by under 0.6 eV if at all, starting from a structure from that study.", "Counting from the valence-band top, the study from r²SCAN's energies, in the same gap, has (+1/0) at 0.36 eV. That study's energy at a charge of +1 isn't plain r²SCAN's, whose self-interaction tends to spread a carrier. The trapped hole's energy is taken from its orbital, as calculated in the same structure without that carrier. Not all of that study's levels are settled.", "These further numbers aren't settled. By HSE06's own states, at +2, +1, 0, −1 and −2, (+1/0) lies 0.06 eV above the valence-band top. The energy of so spread a hole depends on the cell. At its one k-point, the perfect crystal's highest filled level lies 0.04 eV below the valence-band top, and the hole gains up to 0.19 eV by exchange with itself."], "on DD-RSH-CAM": ["Our DFT code then relaxed the perfect cell and five of the defect's structures in DD-RSH-CAM, on the same lattice. The perfect cell's atoms moved by up to 0.01 Å, which gained 0.01 eV, and the defect's structures were given the same moves beforehand. The valence-band top and the gap of 6.00 eV are DD-RSH-CAM's by our DFT code for the crystal's own cell, whose atoms were relaxed likewise, but on a k-mesh and with its symmetry kept. That hardly changed the gap. DD-RSH-CAM's share of exact exchange falls from 100% at short range to 22% at long range, which is the inverse of the crystal's electronic permittivity, and is half way between at 0.3 Å.", "The study in r²SCAN has these doubts. A hole traps itself beside it by 0.36 eV, and in the perfect crystal by 0.40 eV, so the defect hardly binds it, and the energy and levels at a charge of +1 aren't counted. The hybrid started only from its structures, so a level beside a charge of +1 isn't settled here either.", "At each structure's end our DFT code searched for a lower electronic state, with the net spin free. The atoms were held in that search, so it can miss a state that is lower only once they have moved. For the states that count it found none more than 0.03 eV lower.", "With r²SCAN, VASP also relaxed the states that are stable or nearly so in a larger supercell, of 128 atoms whose images lie 11.9 Å apart, and corrected them likewise. That changed their energies by −0.03 eV at +1 and −0.02 eV at 0. DD-RSH-CAM wasn't run in that cell, and its energies at those charges are given the same changes. Any other charge takes the change of the nearest one that was repeated without a trapped carrier. Where its own hole is spread and not trapped, that state takes the change of the one without it.", "As the Fermi level rises through the gap, the defect's charge seems to go from +1 to 0. (+1/0) isn't settled, and came out 0.58 eV above the valence-band top and 5.42 eV below the conduction-band bottom. No negative state was found to be stable in the gap (though the crossing (0/−1) lies only 0.37 eV inside the conduction band).", "Counting from the valence-band top, the study from r²SCAN's energies, in HSE06's gap of 5.3 eV, has (+1/0) at 0.36 eV. That puts (+1/0) 4.99 eV below HSE06's conduction-band bottom. That study's energy at a charge of +1 isn't plain r²SCAN's, whose self-interaction tends to spread a carrier. The trapped hole's energy is taken from its orbital, as calculated in the same structure without that carrier. Not all of that study's levels are settled.", "At a charge of 0, it has 4 N at 2.08 to 2.11 Å, where Sc had 4 N at 2.02 to 2.06 Å. At a charge of +1, with one unpaired electron and 55% of the atoms' spin on one N, it has 4 N at 2.04 to 2.28 Å, where Sc had 4 N at 2.02 to 2.06 Å.", "At a charge of −2 it can rearrange, but the best such structure that was found misses being stable by 0.40 eV where it comes nearest: it has 3 N at 2.18 Å, where Sc had 4 N at 2.02 to 2.06 Å (of which 1 N is now 2.76 Å away), and one N atom has moved 0.8 Å away from the defect's site.", "The defect's own relaxation in DD-RSH-CAM gained 0.02 eV at +2, 0.04 eV at +1, 0.00 eV at 0, 0.10 eV at −1 and 0.02 eV at −2. With self-interaction taken out, the study in r²SCAN traps a hole 0.36 eV from the valence-band top, at a charge of +1. Methods can differ by half an eV or more on such a carrier, even on one structure.", "The following capture's numbers are only for information, and aren't settled, since its level isn't. At a charge of +1 the defect can capture an electron from the conduction-band bottom, which frees 5.42 eV. The atoms then move, by 1.5 amu^½ Å in mass-weighted distance, and give 0.75 eV to phonons, so the emission peaks at 4.67 eV. Of that relaxation, 0.22 eV is the correction for the cell's size, mostly for the ions' polarisation beyond it. The motion and its forces are only those within the cell. By the forces that set off that motion, the phonons' mean energy is 71 meV, and so the Huang–Rhys factor is 11. That makes the band 0.54 eV wide at half its height in the cold, and 0.58 eV at 300 K. The two states' parabolas cross 7.2 eV up, which is the classical barrier to capture without light. Any error in DD-RSH-CAM's gap passes into these energies.", "The search can miss holes that are trapped on separate anions, and the hybrid was given a further start for them only where its notes say so, on one choice of atoms. So a state with several holes may lie lower than any here, by some tenths of an eV or more, which would move or add levels on the valence band's side.", "Only the nearest neighbours are listed, so longer bonds may be left out."]}, "run_times": ["HSE06 single point, with a search for lower states, in our DFT code (64 atoms): 113 s on 8 vCPUs (AMD EPYC).", "HSE06 relaxation, with a search for lower states, in our DFT code, 6 runs (64 atoms): 65 to 1,221 s each on 8 vCPUs (AMD EPYC, Intel Xeon).", "HSE06 band edges of the host in our DFT code (16 atoms): 15 s on 16 vCPUs (AMD EPYC).", "HSE06 relaxation of the host's own cell in our DFT code (16 atoms): 73 s on 8 vCPUs (Intel Xeon).", "HSE06 band edges of the host in our DFT code (16 atoms): 43 s on 8 vCPUs (AMD EPYC).", "DD-RSH-CAM single point, with a search for lower states, in our DFT code, 2 runs (64 atoms): 92 to 198 s each on 8 vCPUs (AMD EPYC, Intel Xeon).", "DD-RSH-CAM relaxation, with a search for lower states, in our DFT code, 6 runs (64 atoms): 95 to 1,054 s each on 8 vCPUs (AMD EPYC, Intel Xeon).", "DD-RSH-CAM band edges of the host in our DFT code (16 atoms): 23 s on 16 vCPUs (AMD EPYC).", "DD-RSH-CAM relaxation of the host's own cell in our DFT code (16 atoms): 127 s on 8 vCPUs (Intel Xeon).", "DD-RSH-CAM band edges of the host in our DFT code (16 atoms): 192 s on 8 vCPUs (Intel Xeon).", "r²SCAN single point, with a search for lower states, in our DFT code, 3 runs (64 atoms): 20 to 40 s each on 8 vCPUs (AMD EPYC, Intel Xeon).", "r²SCAN single point of a reference in our DFT code, 2 runs (1 to 2 atoms): 5 to 8 s each on 8 vCPUs (AMD EPYC)."]}